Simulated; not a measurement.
{"formula": "La2CdO2Se2", "space_group": "P4_2/nmc", "property": "effective masses", "method": {"name": "r²SCAN without spin–orbit coupling or phonons, as the bare bands' conductivity masses, averaged over each edge's carriers at 300 K", "program": "The DFT code and BoltzTraP2 26.3.1", "known_error": "In our tests against HSE06 with spin–orbit coupling, r²SCAN's mean masses were 8% off for the electrons of 12 semiconductors and 13% off for the holes of nine, which were mostly too light."}, "notes": ["A carrier's mass is the harmonic mean over directions.", "The distance to the next band is the least at one k-point, among the states within 0.1 eV of the edge.", "The remaining notes are on the crystal's structure and ground state.", "The gap in r²SCAN is typically 20 to 30% too narrow, by our tests."], "structure": {"origin_choice": 2, "cell": {"a": 4.079, "c": 18.747}, "sites": [["La", "4d", 0.25, 0.25, 0.0654], ["Cd", "2a", 0.75, 0.25, 0.75], ["O", "4c", 0.75, 0.25, 0.5011], ["Se", "4d", 0.25, 0.25, 0.3422]], "relaxed_in": "r²SCAN", "starting_structure": "a calculated one from the Materials Project"}, "values": {"electron_mass_mₑ": 0.36, "electron_masses_by_direction_mₑ": {"in the ab plane": 0.32, "along c": 0.5}, "electron_density_of_states_mass_mₑ": 0.34, "effective_density_of_conduction_states_at_300_K_per_cm3": 5.1e+18, "conduction_bottom_at": "Γ", "distance_to_the_next_conduction_band_eV": 0.13, "hole_mass_mₑ": 1.0, "hole_masses_by_direction_mₑ": {"in the ab plane": 0.74, "along c": 4.2}, "hole_density_of_states_mass_mₑ": 2.5, "effective_density_of_valence_states_at_300_K_per_cm3": 1e+20, "valence_top_at": "Γ", "distance_to_the_next_valence_band_eV": 0.0}, "ground_state": {"method": "r²SCAN", "program": "dft", "energy_above_hull_meV_per_atom": 0, "magnetic_order": "none"}, "notes_on_the_results": {"notes": ["Two bands meet at the valence top, to within 5 meV."]}, "run_times": {"this_property": ["r²SCAN single point with band energies (14 atoms, 32 k-points, bands at 30 k-points): 14 s on 4 vCPUs (AMD EPYC).", "r²SCAN single point with band energies, 5 runs (14 atoms, 32 k-points): from 13 s (bands at 95 k-points) to 24 s (bands at 320 k-points) on 16 vCPUs (AMD EPYC), summing to 97 s.", "BoltzTraP2, band interpolation and Boltzmann transport (14 atoms, 8 bands, 503 irreducible k-points): 11 s on 4 vCPUs (Intel Xeon).", "Together these used 28 vCPU-minutes."]}}